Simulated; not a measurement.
{"formula": "Pr4NS3Cl3", "space_group": "P6_3mc", "property": "surface energy and band edges", "of": {"face": "(1 1 -2 0)", "termination": "Cl (out of PrSCl), with PrS (out of PrSCl) at 0.97 Å and Pr2NSCl at 2.85 Å beneath it as cut"}, "method": {"name": "r²SCAN on a slab, with HSE06 for the band edges that are marked so", "program": "our DFT code", "known_error": "In our tests on ten faces, ionisation energies were on average 0.4 eV off in HSE06 and 0.8 in r²SCAN, and up to 1.1 and 1.7 too low (MgO), and seven faces' affinities 0.3 and 0.4 eV off on average, and up to 0.9 and 1.2; the surface energy is untested."}, "notes": ["The cut isn't flat, but goes round some atoms.", "The cut breaks 7.1 Pr–Cl (2.98 Å) and 7.1 Pr–S (3.24 Å) bonds per nm², for the two new faces together.", "The band edges leave out the 4f levels of Pr, which may really lie in the gap and set the ionisation energy or the affinity.", "The slab is bare and stoichiometric. A learned potential (PET-OMat) chose its cut and starting positions, from which r²SCAN relaxed it, with its middle held. A reconstruction may have been missed.", "The remaining notes are on the crystal's structure and ground state.", "Pr is calculated as trivalent, with its 4f electrons held in the core, so their moment and levels are left out. Its PAW file is pslibrary's, regenerated with an added f projector that was set by agreement with VASP.", "The gap in r²SCAN is usually too narrow, but the 4f levels that are left out, above all Pr's and Tb's, can really lie inside a wide gap, and make the real one narrower still."], "structure": {"cell": {"a": 9.407, "c": 6.938}, "sites": [["Pr", "2b", "1/3", "2/3", 0], ["Pr", "6c", 0.2014, 0.7986, 0.4639], ["N", "2b", "1/3", "2/3", 0.3438], ["S", "6c", 0.4682, 0.5318, 0.743], ["Cl", "6c", 0.1312, 0.8688, 0.0729]], "relaxed_in": "r²SCAN", "starting_structure": "a measured one from the Crystallography Open Database", "slab": {"atoms": 110, "thickness_A": 23.5, "surface_cell": {"a": 6.94, "b": 16.29, "gamma": 90.0}}}, "values": {"surface_energy_J_per_m2": 0.38, "ionisation_energy_eV": 6.04, "electron_affinity_eV": 2.61, "ionisation_energy_hse06_eV": 6.41, "electron_affinity_hse06_eV": 2.41, "gap_at_face_eV": 3.42, "tensile_surface_stress_averaged_over_directions_N_per_m": 0.2, "outer_atoms_move_out_from_slab_middle_A": {"Cl": -0.13}}, "ground_state": {"method": "r²SCAN", "program": "our DFT code", "energy_above_hull_meV_per_atom": 0, "magnetic_order_without_4f_moments": "none"}, "run_times": {"this_property": ["The learned potential PET-OMat, first guess at the structure, which DFT may not use (22 atoms): 10 s on 4 vCPUs (AMD EPYC).", "The learned potential PET-OMat, screening and relaxations of candidate slabs, 3 runs (at most 128 atoms): from 1.7 min (1 face) to 4.6 min (12 faces) on 16 vCPUs (AMD EPYC), summing to 8.2 min.", "Our DFT code, r²SCAN relaxation in a fixed cell, 6 runs (cell with vacuum): from 29 s (44 atoms, 6 k-points, 5 steps) to 2.2 min (132 atoms, 3 k-points, 6 steps) on 16 vCPUs, summing to 7.5 min.", "Our DFT code, r²SCAN single point, 7 runs (cell with vacuum): from 23 s (44 atoms, 9 k-points) to 2.1 min (110 atoms, 6 k-points) on 16 vCPUs, summing to 6.3 min.", "Our DFT code, r²SCAN single point, 5 runs: from 19 s (22 atoms, 3×3×3 k-mesh) to 63 s (66 atoms, 2 k-points, cell with vacuum) on 4 vCPUs (Intel Xeon), summing to 3.0 min.", "Our DFT code, r²SCAN single point with band energies, 3 runs (cell with vacuum): from 73 s (66 atoms, 9 k-points, bands at 14 k-points) to 3.1 min (132 atoms, 3 k-points, bands at 10 k-points) on 16 vCPUs (AMD EPYC), summing to 7.2 min.", "Our DFT code, r²SCAN single point with band energies, 2 runs (22 atoms, bands at 1 k-point): 20 s (12 k-points) and 25 s (3×3×3 k-mesh) on 4 vCPUs (Intel Xeon).", "Our DFT code, HSE06 single point with band energies (22 atoms, 12 k-points, bands at 6 k-points): 3.7 min on 16 vCPUs (AMD EPYC).", "Our DFT code, HSE06 single point, 2 runs (cell with vacuum): 11 min (44 atoms, 4 k-points) and 19 min (66 atoms, 2 k-points) on 16 vCPUs (AMD EPYC).", "Our DFT code, HSE06 single point (88 atoms, 2 k-points, cell with vacuum): 17 min on 32 vCPUs (AMD EPYC).", "Together these used 26 vCPU-hours.", "These runs were for 3 cuts of its faces together."]}}